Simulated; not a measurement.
{"formula": "GaAs", "space_group": "F-43m", "property": "a dopant's or impurity's charge states, levels and formation energy", "of": {"defect": "Ge on Ga's site"}, "series": ["Guests on Ga's site in GaAs (F-43m)", "Ge on Ga's site in different crystals"], "results": {"r²SCAN": {"method": {"name": "r²SCAN supercell at one k-point, searched from several starting structures in PBEsol, corrected for its size, and set against HSE06's band edges, with the energies of the states that are stable or nearly so from a larger supercell of 128 atoms at four k-points", "program": "VASP 6.6.1 for the supercells and the alignment of the band edges, and our DFT code for the host's permittivities, gap in HSE06 and competing phases, with our own scripts for the search, the relaxations and the size correction", "known_error": "As it's run here, 16 levels of single donors were 0.12 eV from measured ones on average, or 39% of their mean depth. It gave no value for 4 more, which may be the harder ones. The tests of the method as it's run here weren't blind: the calculation, and our rules for which values count, were refined after results on those cases had been seen, though nothing was fitted to them. With earlier builds and no larger supercell, a blind test missed our pass mark on 20 donors, whose depths were 0.15 eV from measured ones on average (75% of the mean depth). Formation energies were checked only for 8 interstitial 3d metals in Si, and were 0.43 eV (16%) from measured ones on average, and mostly too low.", "formation_energies": "They are VASP's, all shifted by under 0.01 eV, which is our DFT code's difference from it on single points at a charge of +1, each with its own elements. That is because VASP's PAW files here are lighter."}, "values": {"host_band_gap_in_HSE06_eV": 1.36, "stable_charges": [1, 0], "transition_levels": [{"charges": "+1/0", "rests_on": "a hydrogen-like model with r²SCAN's band mass", "above_valence_band_eV": 1.35, "below_conduction_band_eV": 0.01, "kind": "shallow donor"}], "formation_energy_with_fermi_level_at_valence_band_top_eV": {"+1": -0.33, "0": 1.03}, "formation_energy_with_fermi_level_in_mid_gap_eV": 0.35, "growth_for_these_energies": {"favours_the_defect": "most", "chemical_potentials_from_elements_at_0_K_eV": {"Ge": -0.05, "Ga": -0.84}, "in_equilibrium_with": ["solid GeAs from the Materials Project"]}}, "bader_charges": {"method": "Bader's partition of r²SCAN's density in our DFT code, on VASP's structures and spins, in units of e. They are usually much smaller than formal charges.", "by_the_cell's_charge": {"+1": {"guest": 0.54, "atom_that_it_replaces": 0.77, "nearest_neighbours": [{"element": "As", "count": 4, "mean_charge": -0.64, "in_the_perfect_crystal": -0.77}]}}}, "second_code": {"method": "Our DFT code repeated the stable states in r²SCAN as single points on VASP's structures and spins, with its own PAW files and its own energies of the elements. It then searched each for a lower electronic state, with the spin free and the atoms held. The structures, the band edges, any change in a larger supercell and any hydrogen-like estimate are taken from the first calculation, so those aren't checked.", "formation_energy_from_the_elements_in_mid_gap": {"VASP_eV": 1.14, "dft_eV": 1.14, "difference_as_percent": 0.3}, "search_by_charge": {"+1": "It found no state more than 0.05 eV lower."}}}, "HSE06": {"method": {"name": "HSE06 supercell at one k-point, with the atoms relaxed from where r²SCAN left them after a search in PBEsol, and corrected for its size, with r²SCAN's changes of energy in a larger supercell of 128 atoms at four k-points", "program": "Our DFT code, after the semilocal runs in VASP 6.6.1, with our own scripts for the search, the relaxations and the size correction", "known_error": "As it's run here, 19 levels of single donors were 0.10 eV from measured ones on average, or 32% of their mean depth. It gave no value for 1 more, which may be the harder ones. The tests of the method as it's run here weren't blind: the calculation, and our rules for which values count, were refined after results on those cases had been seen, though nothing was fitted to them. With an earlier build of VASP, no larger supercell and the atoms held, a blind test missed our pass mark on 20 donors, whose depths were 0.13 eV from measured ones on average (59% of the mean depth)."}, "values": {"host_band_gap_eV": 1.36, "stable_charges": [1, 0], "transition_levels": [{"charges": "+1/0", "rests_on": "a hydrogen-like model with r²SCAN's band mass", "above_valence_band_eV": 1.36, "below_conduction_band_eV": 0.0, "kind": "shallow donor"}]}}, "DD-RSH-CAM": {"method": {"name": "DD-RSH-CAM supercell at one k-point, with the atoms relaxed from where r²SCAN left them after a search in PBEsol, and corrected for its size, with r²SCAN's changes of energy in a larger supercell of 128 atoms at four k-points", "program": "Our DFT code, after the semilocal runs in VASP 6.6.1, with our own scripts for the search, the relaxations and the size correction", "known_error": "As it's run here, 20 levels of single donors were 0.15 eV from measured ones on average, or 50% of their mean depth, and mostly too deep. The tests of the method as it's run here weren't blind: the calculation, and our rules for which values count, were refined after results on those cases had been seen, though nothing was fitted to them. With an earlier build of VASP, no larger supercell and the atoms held, a blind test missed our pass mark on 17 donors, whose depths were 0.19 eV from measured ones on average (79% of the mean depth)."}, "values": {"host_band_gap_eV": 1.57, "stable_charges": [1, 0], "transition_levels": [{"charges": "+1/0", "rests_on": "a hydrogen-like model with r²SCAN's band mass", "above_valence_band_eV": 1.57, "below_conduction_band_eV": 0.0, "kind": "shallow donor"}]}}}, "formation_energy_from_the_elements_in_mid_gap": {"about": "The guest comes from its element at 0 K, and any atom that it replaces returns to its own, so no compound limits their chemical potentials. The Fermi level is in the middle of HSE06's gap, and each method has its own lowest charge there. The elements have r²SCAN's structures and magnetic orders in each method, but for weak moments and moves worth under 0.05 eV, and any change that r²SCAN found in a larger supercell is added in each. Unless it's noted otherwise, the r²SCAN and rev-vdW-DF2 values are VASP's, shifted by our DFT code's difference from it on single points in r²SCAN. The HSE06 value comes from the same code and supercells as its levels, with no dispersion forces. The rev-vdW-DF2 value comes from single points in VASP on r²SCAN's structures and spins, at each charge within 0.5 eV of the lowest in r²SCAN. HSE06's and rev-vdW-DF2's formation energies haven't been checked against measurements.", "r²SCAN": {"program": "VASP, shifted towards our DFT code", "charge": 1, "energy_eV": 1.14}, "HSE06": {"program": "our DFT code", "charge": 1, "energy_eV": 1.07, "by_charge_with_fermi_level_at_valence_band_top_eV": {"+1": 0.39}}, "rev-vdW-DF2": {"program": "VASP, shifted towards our DFT code", "charge": 1, "energy_eV": 0.94}, "agreement": {"on_the_sign": "they agree", "spread_eV": 0.2, "spread_as_percent_of_the_mean_size": 19}}, "explaining_quantities": {"about": "These are for the first supercell, and the charges that came out stable, except those whose energy is only an estimate. Each functional relaxes from the last one's structure, and stops once it's predicted to gain under 8 meV more (16 in r²SCAN, after its first step), so distances may be a few hundredths of an Å off its own minimum, or still the last one's. One k-point can split bonds that should be equal, by as much as 6% for a soft centre in a narrow gap, and so a splitting of that size doesn't show a real distortion. A guest's move off its site may be false too. Orbitals are Kohn–Sham ones at the supercell's one k-point, which misses the band edges, and count from that functional's own valence-band top with no correction for the cell's charge, so they aren't transition levels. The nearest atoms needn't all be bonded.", "host_band_edges_on_r²SCAN's_structure_with_the_mean_potentials_aligned": {"r²SCAN": {"valence_band_top_eV": 0.0, "conduction_band_bottom_eV": 0.93}, "HSE06": {"valence_band_top_eV": -0.17, "conduction_band_bottom_eV": 1.19}}, "host_static_permittivity_in_r²SCAN_principal_values": [13.6, 13.6, 13.6], "r²SCAN": {"moments_and_shares": "within VASP's atomic spheres", "nearest_atoms_of_the_replaced_atom_Å": {"As": [2.45, 2.45, 2.45, 2.45]}, "by_charge": {"+1": {"no_atom_moved_in_this_functional": true, "nearest_atoms_Å": {"As": [2.47, 2.47, 2.47, 2.47]}, "guest_off_its_site_Å": 0.02, "largest_move_of_a_host_atom_Å": 0.04, "the_cell's_moment_μB": 0, "highest_filled_orbital": {"eV": -0.19, "percent_on_the_guest": 1}, "lowest_empty_orbital": {"eV": 1.4, "percent_on_the_guest": 22}}}}, "HSE06": {"moments_and_shares": "Hirshfeld's and Voronoi's, in our DFT code", "nearest_atoms_of_the_replaced_atom_Å": {"As": [2.45, 2.45, 2.45, 2.45]}, "by_charge": {"+1": {"no_atom_moved_in_this_functional": true, "nearest_atoms_Å": {"As": [2.47, 2.47, 2.47, 2.47]}, "guest_off_its_site_Å": 0.02, "largest_move_of_a_host_atom_Å": 0.04, "the_cell's_moment_μB": 0, "highest_filled_orbital": {"eV": -0.25, "percent_on_the_guest": 1}, "lowest_empty_orbital": {"eV": 1.86, "percent_on_the_guest": 15}}}}, "DD-RSH-CAM": {"moments_and_shares": "Hirshfeld's and Voronoi's, in our DFT code", "nearest_atoms_of_the_replaced_atom_Å": {"As": [2.45, 2.45, 2.45, 2.45]}, "by_charge": {"+1": {"nearest_atoms_Å": {"As": [2.45, 2.45, 2.45, 2.45]}, "guest_off_its_site_Å": 0.01, "largest_move_of_a_host_atom_Å": 0.04, "the_cell's_moment_μB": 0, "highest_filled_orbital": {"eV": -0.23, "percent_on_the_guest": 1}, "lowest_empty_orbital": {"eV": 1.94, "percent_on_the_guest": 15}}}}}, "structure": {"host": {"relaxed_in": "r²SCAN", "relaxed_by": "our DFT code", "cell": {"a": 5.668}, "sites": [["Ga", "4a", 0, 0, 0], ["As", "4c", 0.25, 0.25, 0.25]], "starting_structure": "a measured one from the Crystallography Open Database"}, "defect_in_r²SCAN": {"supercell_vectors_Å": [[-8.502, 0.0, 8.502], [0.0, 8.502, 8.502], [-8.502, 8.502, 0.0]], "the_16_nearest_atoms_from_the_guest_by_charge_Å": {"+1": [["As", 1.42, -1.43, -1.42], ["As", -1.41, -1.44, 1.42], ["As", -1.43, 1.42, -1.43], ["As", 1.44, 1.41, 1.44], ["Ga", -0.02, 2.83, 2.85], ["Ga", -2.84, 0.02, 2.84], ["Ga", 2.85, 2.83, -0.02], ["Ga", 2.84, 0.02, -2.84], ["Ga", -2.85, 2.84, 0.02], ["Ga", 0.03, 2.84, -2.85], ["Ga", -2.85, -0.05, -2.85], ["Ga", 2.84, -2.85, 0.03], ["Ga", -2.84, -2.86, -0.03], ["Ga", 0.04, -2.86, 2.85], ["Ga", -0.03, -2.86, -2.84], ["Ga", 2.86, -0.05, 2.85]]}}}, "notes": {"on all the methods": ["Charges from +1 to −1 were calculated, in a supercell of 54 atoms whose images lie 12.0 Å apart. There, at one mean-value k-point, away from Γ, VASP relaxed 33 defect structures with PBEsol, and then, with r²SCAN, the best at each charge that the defect held. A relaxation stops, often at its first step in the second functional, once it is predicted to gain under 4 meV more in the first or 8 meV in the second (16 after its first step), and that gain is counted. One that runs out of steps may have up to 50 meV left. The size correction (after Kumagai and Oba) uses a static permittivity of 13.6. Of the structures in PBEsol, 20 began from random distortions, at charges of +1, 0 and −1. Where PBEsol left other forms near the best there, the lowest few were relaxed in r²SCAN too. Last, two in PBEsol began from the best structure of a nearby charge. That stage found no clearly lower state that is counted.", "Only the nearest neighbours are listed, so longer bonds may be left out.", "Every value leaves out spin–orbit coupling, which in r²SCAN narrows the host's gap by 0.11 eV (11%).", "The host was relaxed with its symmetry kept. On a coarser k-mesh that both codes took, VASP's gap with the supercell's PAW files differs from our DFT code's in HSE06 by −0.016 eV (−1.2%), and in DD-RSH-CAM by −0.075 eV (−4.7%). The conduction-band bottom is set by our DFT code's gap, so depths below it from VASP's cells would change by as much against VASP's own.", "DD-RSH-CAM's share of exact exchange comes from the electronic permittivity in r²SCAN, and wasn't made self-consistent. Fitted to the screening in the random-phase approximation on r²SCAN's bands, its inverse range is 1.20 Å⁻¹.", "The search can still miss a lower structure. In 91 settled defects of a random sample, twelve further random starting structures at each charge that they held lowered the least energy at some Fermi level by over 0.1 eV in 11, in r²SCAN's first supercell. The median of those falls was 0.4 eV (17% of the gap), and the largest 1.9 eV. Counting unstable charges too, 27 of 424 states fell by over 0.1 eV. This record's values include no such further random structures.", "To scale any error here, 0.1 eV is 7.4% of this crystal's gap in HSE06. The tests and other runs of ours that the methods' notes cite mostly used earlier builds of the programs."], "on r²SCAN": ["Aligned by the mean electrostatic potential, HSE06's valence-band top lies 0.17 eV below r²SCAN's, and its conduction-band bottom 0.25 eV above r²SCAN's, whose gap is 0.93 eV with the supercell's settings. Unless it is said below, a deep level stays put while those edges move, so its depth changes by that edge's shift.", "With r²SCAN, VASP also relaxed the states that are stable or nearly so in a larger supercell, of 128 atoms whose images lie 16.0 Å apart, and corrected them likewise. That changed their energies by −0.01 eV at +1 and +0.04 eV at 0. In that cell they and the perfect crystal were last relaxed with four k-points in place of one, which by itself changed their energies by up to 0.03 eV. The results include those changes, while the structures are the first cell's. Any other charge takes the change of the nearest one that was repeated. Counting from the valence-band top, the first cell alone gave (+1/0) shallow, under 0.01 eV from the conduction-band bottom by a hydrogen-like model.", "The level (+1/0) is shallow: no deeper state of its electron was found by a search that began in PBEsol, and a hydrogen-like model with a calculated band mass of 0.072 free-electron masses binds it by under 0.01 eV. No negative state was found to be stable in the gap (though the crossing (+1/−1) lies only 0.18 eV inside the conduction band).", "At a charge of +1, it has 4 As at 2.47 Å, where Ga had 4 As at 2.45 Å.", "At a charge of −1 it or the atoms near it can rearrange, but the best such structure that was found misses being stable by 0.37 eV where it comes nearest: it has 3 As at 2.48 Å, where Ga had 4 As at 2.45 Å (of which 1 As is now 3.44 Å away), and lies 1.4 Å off the site.", "With the Fermi level less than 0.33 eV above the valence-band top its energy is below zero, so it would form until it had pushed the Fermi level back.", "The chemical potentials rest on energies at 0 K in r²SCAN, by our DFT code, of the elements, the host and any competing phases, each relaxed within its symmetry and searched for lower magnetic states in small cells. Those phases were picked from lists of known and predicted crystals by earlier calculations and learned potentials' estimates, so one may have been missed. Unmeasured cells that seem to be only the host with a little of the guest weren't counted.", "The formation energy depends only on the difference between the two chemical potentials, and other pairs may give the same."], "on HSE06": ["Our DFT code then relaxed the perfect cell and three of the defect's structures in HSE06, on the same lattice. The perfect cell's atoms hardly moved. The valence-band top is the perfect cell's highest level, moved by HSE06's step from its k-point to the true top, and the gap of 1.4 eV is HSE06's by our DFT code.", "At each structure's end our DFT code searched for a lower electronic state, with the net spin free. The atoms were held in that search, so it can miss a state that is lower only once they have moved. For the states that count it found none more than 0.03 eV lower.", "With r²SCAN, VASP also relaxed the states that are stable or nearly so in a larger supercell, of 128 atoms whose images lie 16.0 Å apart, and corrected them likewise. That changed their energies by −0.01 eV at +1 and +0.04 eV at 0. In that cell they and the perfect crystal were last relaxed with four k-points in place of one, which by itself changed their energies by up to 0.03 eV. HSE06 wasn't run in that cell, and its energies at those charges are given the same changes. Any other charge takes the change of the nearest one that was repeated.", "As the Fermi level rises through the gap, the defect's charge goes from +1 to 0. (+1/0) is shallow: no deeper state of its electron was found, and a hydrogen-like model with a calculated band mass of 0.072 free-electron masses binds it by under 0.01 eV. No negative state was found to be stable in the gap (though the crossing (+1/−1) lies only 0.25 eV inside the conduction band).", "Counting from the valence-band top, the study from r²SCAN's energies, in the same gap, has (+1/0) shallow, under 0.01 eV from the conduction-band bottom by a hydrogen-like model.", "At a charge of +1, it has 4 As at 2.47 Å, where Ga had 4 As at 2.45 Å.", "At a charge of −1 it can rearrange, but the best such structure that was found misses being stable by 0.51 eV where it comes nearest: it has 3 As at 2.48 Å, where Ga had 4 As at 2.45 Å (of which 1 As is now 3.41 Å away), and lies 1.4 Å off the site.", "The defect's own relaxation in HSE06 gained 0.00 eV at +1, 0.00 eV at 0 and 0.00 eV at −1.", "A shallow level's depth isn't the hybrid's own, since the model takes the mass and permittivity that the study in r²SCAN used."], "on DD-RSH-CAM": ["Our DFT code then relaxed the perfect cell and three of the defect's structures in DD-RSH-CAM, on the same lattice. The perfect cell's atoms hardly moved. The valence-band top is the perfect cell's highest level, moved by DD-RSH-CAM's step from its k-point to the true top, and the gap of 1.6 eV is DD-RSH-CAM's by our DFT code. DD-RSH-CAM's share of exact exchange falls from 100% at short range to 9% at long range, which is the inverse of the crystal's electronic permittivity, and is half way between at 0.4 Å.", "At each structure's end our DFT code searched for a lower electronic state, with the net spin free. The atoms were held in that search, so it can miss a state that is lower only once they have moved. For the states that count it found none more than 0.03 eV lower.", "With r²SCAN, VASP also relaxed the states that are stable or nearly so in a larger supercell, of 128 atoms whose images lie 16.0 Å apart, and corrected them likewise. That changed their energies by −0.01 eV at +1 and +0.04 eV at 0. In that cell they and the perfect crystal were last relaxed with four k-points in place of one, which by itself changed their energies by up to 0.03 eV. DD-RSH-CAM wasn't run in that cell, and its energies at those charges are given the same changes. Any other charge takes the change of the nearest one that was repeated.", "As the Fermi level rises through the gap, the defect's charge goes from +1 to 0. (+1/0) is shallow: no deeper state of its electron was found, and a hydrogen-like model with a calculated band mass of 0.072 free-electron masses binds it by under 0.01 eV. No negative state was found to be stable in the gap (though the crossing (+1/−1) lies only 0.06 eV inside the conduction band).", "Counting from the valence-band top, the study from r²SCAN's energies, in HSE06's gap of 1.4 eV, has (+1/0) shallow, under 0.01 eV from the conduction-band bottom by a hydrogen-like model.", "At a charge of +1, it has 4 As at 2.45 Å, where Ga had 4 As at 2.45 Å.", "At a charge of −1 it can rearrange, but the best such structure that was found misses being stable by 0.12 eV where it comes nearest: it has 3 As at 2.48 Å, where Ga had 4 As at 2.45 Å (of which 1 As is now 3.36 Å away), and lies 1.4 Å off the site.", "The defect's own relaxation in DD-RSH-CAM gained 0.00 eV at +1, 0.00 eV at 0 and 0.01 eV at −1.", "A shallow level's depth isn't the hybrid's own, since the model takes the mass and permittivity that the study in r²SCAN used."]}, "run_times": ["HSE06 single point, with a search for lower states, in our DFT code (54 atoms): 153 s on 8 vCPUs (AMD EPYC).", "HSE06 relaxation, with a search for lower states, in our DFT code (54 atoms): 97 s on 8 vCPUs (AMD EPYC).", "HSE06 band edges of the host in our DFT code (2 atoms): 4 s on 16 vCPUs (AMD EPYC).", "HSE06 relaxation, with a search for lower states, in our DFT code, 3 runs (54 atoms): 10 to 25 s each on one H200.", "DD-RSH-CAM single point, with a search for lower states, in our DFT code (54 atoms): 197 s on 8 vCPUs (AMD EPYC).", "DD-RSH-CAM relaxation, with a search for lower states, in our DFT code (54 atoms): 93 s on 8 vCPUs (AMD EPYC).", "DD-RSH-CAM band edges of the host in our DFT code (2 atoms): 6 s on 16 vCPUs (AMD EPYC).", "DD-RSH-CAM relaxation, with a search for lower states, in our DFT code, 3 runs (54 atoms): 16 to 38 s each on one H200.", "HSE06 single point of a reference in our DFT code, 2 runs (2 to 4 atoms): 16 to 23 s each on 8 vCPUs (AMD EPYC).", "r²SCAN single point, with a search for lower states, in our DFT code, 2 runs (54 atoms): 31 to 32 s each on 8 vCPUs (AMD EPYC).", "r²SCAN single point of a reference in our DFT code, 2 runs (2 to 4 atoms): 4 s each on 8 vCPUs (AMD EPYC)."]}